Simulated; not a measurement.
{"formula": "CoF2", "space_group": "P4_2/mnm", "property": "vacancy", "of": {"defect": "Co vacancy", "charge": 0}, "method": {"name": "r²SCAN+U (U = 2.3 eV on Co) supercell, relaxed in a fixed cell", "program": "dft", "known_error": ""}, "notes": ["It is in an antiferromagnetic supercell of 96 atoms that repeats every 11.3 Å.", "With a U, the energy of elemental Co has a shift that is fitted to measured formation enthalpies.", "In the compound the chemical potential of Co is at most its element's, and wherever it is lower, the vacancy costs less by as much.", "Only the neutral defect was calculated, though in a crystal with a gap a charged one may cost less.", "The remaining notes are on the crystal's structure and ground state.", "In our tests on five chlorides and bromides, the gap in r²SCAN with a U was up to 1.5 eV too narrow. We have tested no fluoride, whose gap may be several eV too narrow.", "r²SCAN+U can choose the wrong magnetic order, or give one to a crystal that really has none."], "caution": "Some of these results are doubtful; see the notes after them.", "values": {"formation_energy_with_its_atom_put_in_its_element_eV": 5.24, "element_as": "Co's fitted energy", "change_of_net_moment_muB": 1.0}, "structure": {"cell": {"a": 4.69, "c": 3.189}, "sites": [["Co", "2a", 0, 0, 0], ["F", "4f", 0.3043, 0.3043, 0]], "relaxed_in": "r²SCAN+U (U = 2.3 eV on Co)", "starting_structure": "a measured one from the Crystallography Open Database"}, "ground_state": {"method": "r²SCAN+U", "program": "dft", "energy_above_hull_meV_per_atom": 0, "magnetic_order": "antiferromagnetic"}, "notes_on_the_results": {"notes": ["Those differ slightly, which adds to the error of any difference between the runs, and can by itself fail a check.", "Relaxing moves the nearest atoms: 6 F by 0.07 to 0.31 Å outwards. The distances that shorten by 0.4 Å or more, to under 3.6 Å, are 4 F–F from 3.19 to 2.79 Å.", "The crystal's gap in r²SCAN+U is 3.83 eV, and the vacancy leaves 4.0 empty states in it, about 0.8 eV above the valence band, and 2.0 empty states in it, about 1.7 eV above the valence band, and 2.0 empty states in it, about 2.8 eV above the valence band, and 1.0 empty states in it, about 3.5 eV above the valence band. Its filled levels lie up to about 0.3 eV above the valence band.", "If Co's charge in the crystal is +2, as was assumed, its vacancy leaves two holes. A U can hold them on single atoms, so relaxations were started with them on chosen atoms, and with none chosen. In the lowest, they go mainly to 2 Co at 3.2 Å from the empty site. The moment within those atoms' spheres is 3.1 μB, against 2.6 in the crystal. Every start ended in that state. No start put a lone hole on a single anion. Other placements may be lower.", "A learned potential (PET-OMat) gave DFT its first guess, and found no other low minimum by pushing the atoms around this vacancy. Two further starting structures for DFT had a new bond between two of the vacancy's anions. Those gave no clearly lower form."]}, "run_times": {"this_property": ["The learned potential PET-OMat, relaxations of a supercell with a vacancy (95 atoms, 1 defect position): 59 s on 16 vCPUs (AMD EPYC).", "r²SCAN+U relaxation in a fixed cell, 9 runs (4 k-points, spin-polarised): from 39 s (96 atoms, 5 steps) to 7.8 min (95 atoms, 16 steps) on 16 vCPUs (AMD EPYC), summing to 35 min.", "r²SCAN+U single point, 2 runs (6 atoms, spin-polarised): 5 s (64 k-points) and 8 s (432 k-points) on 4 vCPUs (AMD EPYC).", "r²SCAN+U single point (95 atoms, 3×3×3 k-mesh, spin-polarised): 70 s on 16 vCPUs (AMD EPYC).", "r²SCAN+U relaxation in a fixed cell (95 atoms, 4 k-points, spin-polarised, 13 steps): 47 min on 16 vCPUs (AMD EPYC).", "Together these used 22 vCPU-hours.", "Its runs, timed or not, include those on the perfect crystal, but not any shared ones behind its element's energy."]}}